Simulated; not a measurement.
{"formula": "Ba6RuAg", "space_group": "P-31c", "property": "magnetic ground state among collinear orders", "method": {"name": "r²SCAN", "program": "dft", "known_error": "On metals with no moment on V to Ni or in an f shell in our tests, it told rightly whether a magnet has a net moment or is an antiferromagnet in 4 of 7, gave moments to 7 of 18 that have no magnetic order, and made weak magnets' moments several times too large. Its competing phases and elements may have used any of our builds. Put on one zero, their energies agreed within 0.13 meV per atom in nine of ten, but about one magnetic run in fifty ended in another state."}, "notes": ["The moments are spins alone, and a site's is that within a sphere whose radius is about 0.4 of its atom's shortest bond.", "r²SCAN can give a metal moments that are too large, or that the real one lacks, and can choose the wrong order."], "caution": "Some of these results are doubtful; see the notes after them.", "values": {"magnetic_order": "ferromagnetic", "kind_of_order_is_decided_in_this_method": true, "net_moment_μB_per_formula_unit": 0.74, "magnetisation_T": 0.021, "site_moments_μB": {"Ru": 0.06}, "spin_polarisation_at_fermi_level_percent": -5, "list_of_orders": [{"order": "parallel spins", "energy_meV_per_magnetic_atom": 0}, {"order": "parallel spins with another filling of the orbitals", "energy_meV_per_magnetic_atom": 9.5}, {"order": "no moments", "energy_meV_per_magnetic_atom": 45}]}, "structure": {"cell": {"a": 7.817, "c": 15.313}, "sites": [["Ba", "12i", 0.0033, 0.3152, 0.6156], ["Ru", "2b", 0, 0, 0], ["Ag", "2c", "1/3", "2/3", 0.25]], "relaxed_in": "r²SCAN", "starting_structure": "a calculated one from the Alexandria database"}, "ground_state": {"method": "r²SCAN", "program": "dft", "energy_above_hull_meV_per_atom": 84}, "notes_on_the_results": {"notes": ["By their coarse meshes of k-points, the list's energies can be several meV off.", "The polarisation is averaged over about 0.1 eV, and is negative since it favours the minority spin.", "This is the lowest state found from six collinear starts. The list's distances and energies, per Ru, are from rougher runs with fewer k-points, on the structure relaxed from parallel spins. With the two compared states relaxed and with the full k-points, the best other state lies 43 meV per Ru higher. Most of the moment lies outside the spheres of the atoms that count as magnetic, so these energies aren't couplings between those atoms' spins. The list leaves out further states, from +15.4 up."]}}